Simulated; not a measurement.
{"formula": "VSn2", "space_group": "Fddd", "property": "plasma frequency and Fermi velocity", "method": {"name": "r²SCAN", "program": "The DFT code and BoltzTraP2 26.3.1", "known_error": "In our tests on 28 metals, its plasma frequencies missed the measured ones by 13% in the median and were mostly too high, most of all in the magnets Fe and FeSn, at 1.7 and 2.6 times the measured."}, "notes": ["These are the figures of the magnetic order that is given, and can change much with that order.", "The remaining notes are on the crystal's structure and ground state.", "r²SCAN puts grey tin, the reference for Sn, about 0.1 eV per atom too far below white tin, the metal (against the real difference in Mehl et al., arXiv:2010.07168). So a metal's formation energy can be about 0.1 eV too high for each Sn atom, as our fit to measured intermetallics also finds, with a wide scatter. That changes its energy above the hull only where elemental Sn is a competing phase.", "r²SCAN can give a metal moments that are too large, or that the real one lacks, and can choose the wrong order.", "r²SCAN's large moments on V made several metals' volumes over 5% too large in our tests."], "caution": "Some of these results are doubtful; see the notes after them.", "structure": {"origin_choice": 2, "cell": {"a": 5.513, "b": 9.616, "c": 18.75}, "sites": [["V", "16g", 0.125, 0.125, 0.2521], ["Sn", "16f", 0.125, 0.2904, 0.125], ["Sn", "16g", 0.125, 0.125, 0.5421]], "relaxed_in": "r²SCAN", "starting_structure": "a measured one from the Crystallography Open Database"}, "values": {"plasma_frequency_eV": null, "rms_fermi_velocity_1e5_m_per_s": null, "resistivity_times_mean_free_path_1e-16_ohm_m2": null}, "ground_state": {"method": "r²SCAN", "program": "dft", "energy_above_hull_meV_per_atom": 38, "magnetic_order": "antiferromagnetic"}, "notes_on_the_results": {"notes": ["BoltzTraP2 interpolated the bands from 1673 irreducible k-points. The sums over the Fermi surface are at 300 K, without spin–orbit coupling, averaged over magnetic domains. The plasma frequency is Drude's, unscreened. All electrons are taken to have one mean free path λ, which isn't calculated. Correlations that make electrons heavier are left out. The figures below failed a check, so they are only a guide, and aren't given as values.", "The plasma frequency is 2.15 eV along c, 1.82 along b and 1.82 along a, with a root mean square of 1.94. The root-mean-square velocity is 2.46 × 10⁵ m/s.", "The resistivity times λ is 30.1 × 10⁻¹⁶ Ω m² along c, 37.8 along a and 42.2 along b, with a harmonic mean of 36.0.", "These figures aren't settled: between the two densest k-meshes that were used, the lowest, the middle and the highest plasma frequency differ by 0.12, 0.06 and 0.18 eV, and their root mean square by 6%.", "The remaining notes are on the crystal's structure and ground state.", "Learned potentials relaxed some other structures of this formula and put them higher, and DFT didn't calculate them, so one may still be lower.", "In its magnetic order, a distortion strains the crystal by up to 0.4% and shifts atoms by up to 0.06 Å, which is averaged out in the structure that is given."]}, "run_times": {"this_property": ["r²SCAN single point with band energies, 11 runs (24 atoms, 200 k-points, spin-polarised): from 5.6 min (bands at 309 k-points) to 16 min (bands at 235 k-points) on 16 vCPUs, summing to 1.8 h.", "BoltzTraP2, band interpolation and Boltzmann transport, 4 runs (24 atoms, 22 bands): from 3 s (82 irreducible k-points) to 17 s (1,673 irreducible k-points) on 4 vCPUs (AMD EPYC), summing to 28 s.", "Together these used 28 vCPU-hours."]}}